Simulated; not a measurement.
{"formula": "Y2RuAu", "space_group": "P4/mmm", "property": "vacancy", "of": {"defect": "Ru vacancy", "charge": 0}, "method": {"name": "r²SCAN supercell, relaxed in a fixed cell", "program": "dft", "known_error": "In 25 pure metals the vacancy's energy was 0.3 eV from the measured one on average and up to 1.1 eV off; no alloy or metallic compound was checked, and of magnetic compounds only two oxides, whose O vacancies were 0.3 and 0.9 eV too high."}, "notes": ["It is in a supercell of 48 atoms that repeats every 10.5 Å.", "In the compound the chemical potential of Ru is at most its element's, and wherever it is lower, the vacancy costs less by as much.", "The values leave out spin–orbit coupling."], "structure": {"cell": {"a": 3.452, "c": 7.148}, "sites": [["Y", "2g", 0, 0, 0.2324], ["Ru", "1c", 0.5, 0.5, 0], ["Au", "1d", 0.5, 0.5, 0.5]], "relaxed_in": "r²SCAN", "starting_structure": "a calculated one from the Alexandria database"}, "values": {"formation_energy_with_its_atom_put_in_its_element_eV": 1.03, "the_same_with_no_atom_moved_eV": 1.06, "element_as": "hcp Ru (space group P6_3/mmc)", "change_of_net_moment_muB": 0.0}, "ground_state": {"method": "r²SCAN", "program": "dft", "energy_above_hull_meV_per_atom": 0, "magnetic_order": "none"}, "notes_on_the_results": {"notes": ["Relaxing moves the nearest atoms: 8 Y by under 0.01 Å; 4 Ru by 0.02 Å outwards.", "A learned potential (PET-OMat) gave DFT its first guess, and found no other low minimum by pushing the atoms around this vacancy."]}, "run_times": {"this_property": ["The learned potential PET-OMat, relaxations of a supercell with a vacancy (47 atoms, 1 defect position): 24 s on 16 vCPUs (Intel Xeon).", "r²SCAN relaxation in a fixed cell, 2 runs (3×3×3 k-mesh, 4 steps): 29 s (48 atoms) and 71 s (47 atoms) on 16 vCPUs.", "r²SCAN single point, 5 runs: from 35 s (4 atoms, 2,160 k-points) to 4.0 min (47 atoms, 180 k-points) on 16 vCPUs (Intel Xeon), summing to 9.9 min.", "r²SCAN single point (4 atoms, 324 k-points): 15 s on 4 vCPUs (Intel Xeon).", "Together these used 3.2 vCPU-hours.", "Its runs, timed or not, include those on the perfect crystal, but not any shared ones behind its element's energy."]}}